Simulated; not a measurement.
{"formula": "Ta3Si", "space_group": "Pnma", "property": "plasma frequency and Fermi velocity", "method": {"name": "r²SCAN", "program": "The DFT code and BoltzTraP2 26.3.1", "known_error": "In our tests on 28 metals, its plasma frequencies missed the measured ones by 13% in the median and were mostly too high, most of all in the magnets Fe and FeSn, at 1.7 and 2.6 times the measured."}, "notes": ["BoltzTraP2 interpolated the bands from 2343 irreducible k-points. The sums over the Fermi surface are at 300 K, without spin–orbit coupling. The plasma frequency is Drude's, unscreened. All electrons are taken to have one mean free path λ, which isn't calculated. Correlations that make electrons heavier are left out."], "values": {"plasma_frequency_eV": 2.26, "rms_fermi_velocity_1e5_m_per_s": 3.08, "resistivity_times_mean_free_path_1e-16_ohm_m2": 32.0, "lowest_plasma_frequency_eV": 1.79, "highest_plasma_frequency_eV": 2.67, "resistivity_times_mean_free_path_along_best_axis_1e-16_ohm_m2": 23.7, "resistivity_times_mean_free_path_along_worst_axis_1e-16_ohm_m2": 47.9}, "structure": {"cell": {"a": 6.116, "b": 8.252, "c": 5.341}, "sites": [["Ta", "4c", 0.0205, 0.25, 0.1259], ["Ta", "8d", 0.2113, 0.0371, 0.6255], ["Si", "4c", 0.4025, 0.25, 0.9034]], "relaxed_in": "r²SCAN", "starting_structure": "a calculated one from the Alexandria database"}, "ground_state": {"method": "r²SCAN", "program": "dft", "energy_above_hull_meV_per_atom": 96, "magnetic_order": "none"}, "notes_on_the_results": {"notes": ["The plasma frequency is 2.67 eV along a, 2.24 along b and 1.79 along c, with a root mean square of 2.26. On their own k-mesh, these sums have 0.35 states per eV and atom at the Fermi level.", "The resistivity times λ is 23.7 × 10⁻¹⁶ Ω m² along a, 32.7 along b and 47.9 along c, with a harmonic mean of 32.0.", "The remaining notes are on the crystal's structure and ground state.", "The crystal lies 96 meV per atom above another structure of this formula, one from the Materials Project in space group P4_2/n."]}, "run_times": {"this_property": ["r²SCAN single point with band energies, 10 runs (16 atoms, 180 k-points): from 12 s (bands at 63 k-points) to 50 s (bands at 1,172 k-points) on 16 vCPUs (AMD EPYC), summing to 4.8 min.", "BoltzTraP2, band interpolation and Boltzmann transport, 5 runs (16 atoms): from 2 s (8 bands, 140 irreducible k-points) to 35 s (8 bands, 2,343 irreducible k-points) on 4 vCPUs (AMD EPYC), summing to 51 s.", "Together these used 80 vCPU-minutes."]}}